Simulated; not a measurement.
{"formula": "BaLa2In2Se7", "space_group": "Pbam", "property": "an insulator's band gap by Slater's half-occupation idea, a semilocal stand-in for GW", "method": {"name": "the DFT-1/2 method, starting from the crystal as relaxed in r²SCAN+rVV10", "program": "VASP 6.6.1; Quantum ESPRESSO 7.5 for the free atoms' tabulated potentials", "in_general": "Ferreira, Marques and Teles's method (2008) adds to PBEsol the change in an atom's potential on losing half an electron, cut off to give the widest gap. It is self-consistent, without spin–orbit coupling. Against Tran and Blaha's measured gaps (2017), ours average 0.3 eV too wide for 32 semiconductors (at worst 1.0), and too narrow for five wide-gap oxides (0.5), seven wide-gap halides (1.0), and copper(I) oxide and halides (0.9). Quantum ESPRESSO's atomic code gives that change in the potential, and VASP the levels. Our own scripts trim the change, add it to the PAW data, choose the shells and radii, and find the band edges."}, "structure": {"cell": {"a": 12.138, "b": 12.955, "c": 4.207}, "sites": [["Ba", "2a", 0, 0, 0], ["La", "4g", 0.1184, 0.3566, 0], ["In", "4h", 0.2132, 0.6207, 0.5], ["Se", "2d", 0, 0.5, 0.5], ["Se", "4g", 0.1409, 0.717, 0], ["Se", "4h", 0.08, 0.1939, 0.5], ["Se", "4h", 0.2109, 0.9344, 0.5]], "relaxed_in": "r²SCAN+rVV10", "starting_structure": "a calculated one from the Open Quantum Materials Database"}, "values": {"band_gap_in_PBEsol-1/2_in_eV": null, "excess_of_the_least_direct_gap_over_the_band_gap_in_PBEsol-1/2_in_eV": null}, "notes_on_the_results": {"notes": ["Band gap in PBEsol-1/2, by VASP, on the structure that r²SCAN+rVV10 gave: not settled, since its levels did not come out the same twice. On its self-consistent mesh alone it had a gap of 1.82 eV, which can't be trusted and isn't counted."]}, "run_times": {"this_calculation": ["VASP, PBEsol-1/2 ground state and band-edge search, with the coarser runs that choose the correction, with its SCF unconverged (24 atoms, 20 k-points): 67 min on 16 vCPUs (AMD EPYC)."]}}